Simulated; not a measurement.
{"formula": "Ag3AsSe4", "space_group": "Pmn2_1", "property": "point defect", "of": {"defect": "Se vacancy", "site": ["Se", "4b", 0.2354, 0.6292, 0.4978]}, "method": {"name": "r²SCAN+rVV10 supercell at one k-point, searched from several starting structures in PBEsol, corrected for its size, and set against HSE06's band edges", "program": "VASP 6.6.1, with our DFT code for the band edges and the permittivity, and pydefect 0.10.1 for the correction", "known_error": "Seven anion vacancies' levels were 0.6 eV from measured ones on average; formation energies were 0.5 eV off for Schottky and Frenkel pairs, nearly all in halides, and a like calculation of neutral oxygen vacancies was 0.8 eV off."}, "notes": ["Only the nearest neighbours are listed, so longer bonds may be left out.", "The remaining notes are on the crystal's structure and ground state.", "r²SCAN+rVV10 puts Cu's and Ag's filled d levels too high, so such a compound's gap is typically 0.6 to 1.1 eV too narrow, and can close."], "caution": "Some of these results are doubtful; see the notes after them.", "values": {"host_band_gap_eV": 0.92, "stable_charges": [0], "further_charges_may_be_stable": true, "transition_levels": [], "formation_energy_with_fermi_level_at_valence_band_top_eV": {"0": 0.91}, "formation_energy_with_fermi_level_in_mid_gap_eV": 0.91, "growth_for_these_energies": {"favours_the_defect": "most", "chemical_potentials_from_elements_at_0_K_eV": {"Se": -0.05}, "in_equilibrium_with": ["the phases into which the crystal would decompose, in its place", "solid AgSe₂ (structure by analogy)", "solid Ag₃AsSe₃", "solid AgAsSe₂ (structure by analogy)"]}}, "structure": {"cell": {"a": 7.97, "b": 7.409, "c": 6.664}, "sites": [["Ag", "2a", 0, 0.1627, 0], ["Ag", "4b", 0.2001, 0.2792, 0.3701], ["As", "2a", 0, 0.7996, 0.3993], ["Se", "2a", 0, 0.0755, 0.5756], ["Se", "2a", 0, 0.8132, 0.0466], ["Se", "4b", 0.2354, 0.6292, 0.4978]], "relaxed_in": "r²SCAN+rVV10", "starting_structure": "a guess, made by putting other elements into another crystal's structure, and relaxing or resizing it with learned potentials"}, "ground_state": {"method": "r²SCAN+rVV10", "program": "our DFT code", "energy_above_hull_meV_per_atom": 39, "magnetic_order": "none"}, "notes_on_the_results": {"notes": ["From another starting structure this defect rearranged the whole cell, so a lower form exists, its energies are upper limits, and its levels may be wrong.", "Charges from +2 to 0 were calculated, in a supercell of 48 atoms whose images lie 10.0 Å apart. There, at one mean-value k-point, away from Γ, VASP relaxed seven defect structures with PBEsol, and then, with r²SCAN+rVV10, the best at each charge that the defect held. A relaxation stops, often at its first step in the second functional, once it is predicted to gain under 4 meV more in the first or 8 meV in the second, and that gain is counted. One that runs out of steps may have up to 50 meV left. The size correction (after Kumagai and Oba) uses a static permittivity of 11.7 to 12.9 by axis, from our DFT code's perturbation theory with r²SCAN. That functional gives this crystal a direct gap of only 0.43 eV, so the permittivity is a rough one, from a coarse k-mesh that avoids the points of high symmetry. Of two sites it is on the one that is lowest at a charge of +2, by 0.18 eV in PBEsol. Its other charges were started only there, and on another site its levels may differ.", "Aligned by the mean electrostatic potential, HSE06's valence-band top lies 0.37 eV below r²SCAN+rVV10's, and its conduction-band bottom 0.25 eV above r²SCAN+rVV10's, whose gap is 0.31 eV with the supercell's settings. Unless it is said below, a deep level stays put while those edges move, so its depth changes by that edge's shift.", "The defect is neutral at every Fermi level, with no level in the gap.", "At a charge of 0, one Ag atom nearby moves 1.3 Å away from the site, and then has 3 Se at 2.52 to 2.65 Å and 1 Ag at 3.05 Å, while one other Ag atom moves 1.2 Å away from the site.", "These energies put the crystal 39 meV per atom above its competing phases of other formulas, so it is taken as level with them, which narrows the chemical potentials' range or fixes them.", "It didn't settle on every site, so a lower one may have been missed. No run was made at a negative charge, since the search stops where PBEsol shows no level of the defect's own for more electrons, so such a state isn't ruled out.", "The remaining notes are on the crystal's structure and ground state.", "An estimate puts this formula's other structure higher. It rests on a stored DFT result in our DFT code's r²SCAN, shifted by a fit to the scale of our DFT code's r²SCAN+rVV10. Only the shift depends on a structure that a learned potential relaxed."]}, "run_times": {"this_property": ["Our DFT code, r²SCAN single point, 2 runs (16 atoms): 28 s (36 k-points) and 65 s (120 k-points) on 4 vCPUs (AMD EPYC).", "Our DFT code, r²SCAN single point with band energies (16 atoms, 72 k-points, bands at 94 k-points): 37 s on 16 vCPUs (AMD EPYC).", "Our DFT code, r²SCAN single point with band energies (16 atoms, 72 k-points, bands at 11 k-points): 51 s on 4 vCPUs (AMD EPYC).", "Our DFT code, HSE06 single point with band energies (16 atoms, 54 k-points, bands at 2 k-points): 5.8 min on 16 vCPUs (AMD EPYC).", "Our DFT code, HSE06 single point (16 atoms, 54 k-points): 5.5 min on 16 vCPUs (AMD EPYC).", "Our DFT code, r²SCAN single point with band energies (16 atoms, 54 k-points, bands at 4 k-points): 28 s on 4 vCPUs (AMD EPYC).", "Our DFT code, r²SCAN DFPT permittivity and Born charges with their ground state (16 atoms, 36 k-points): 11 min on 16 vCPUs (AMD EPYC).", "Our DFT code, r²SCAN DFPT Γ-point phonons with their ground state (16 atoms, 36 k-points): 92 min on 16 vCPUs (AMD EPYC).", "pydefect, finite-size charge corrections, 5 runs: 2 to 3 s each on 4 vCPUs (AMD EPYC), summing to 13 s.", "Its runs, timed or not, include those on the perfect crystal, and any on an element, but not those behind its hull of competing phases."]}}